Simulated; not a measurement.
{"subject": "A step of wet etching: the Ti–N bond of TiF₃–NHTi(OH)₃, attacked in water by H₃PO₄, with 3 further water molecules", "context": "The cluster is a free molecule that stands for one site of the oxidised surface of a nitride of Ti, with no lattice to hold it. A metal starts with at most four neighbours here, fewer than it has in many solids, and so may react far more easily than its film. Its levels include its uptake of water, which is taken to be fast, so they aren't like for like with a nonmetal's. It can take up only the case's own few waters, which it shares with any second metal, so it may still have too few. The etchant is met in hot phosphoric acid. Clusters and etchants are crossed systematically, so this needn't be a workable etch, and one step's rate isn't a film's etch rate.", "cluster_smiles": "[OH][Ti]([OH])([OH])[NH:2][Ti:1]([F])([F])[F]", "etchant_smiles": "[OH:3]P(O)(O)=O", "numbered_atoms": "1 is the centre, 2 leaves it, and 3 or an atom like it attacks. Protons on N, O, S and halogens are free to move, so the names are of the starting forms.", "total_charge": 0, "method": {"search": "A learned potential (OrbMol-v2), with a correction for the solvent that we fitted to DFT, searched at random for the complexes, intermediates and saddles, with protons passing directly or by way of the other molecules. It kept only paths on which the named etchant breaks the named bond, though a water may bind the centre too, and which leave the cluster's other bonds whole. So an attack by another of the molecules, on another bond or on a capping group may be faster. It also left out structures with a further bridge to a metal, which can be much lower. Most of that search ran on a quicker network that we taught to copy the potential, which then refined the lowest. A second search tried more of the waters on each metal, and other ways of sharing them and their protons, at the minima and saddles of the likelier paths, and a third did so again at those that then seemed to decide the barrier. DFT converged those that seemed clearly lower, and ωB97M-V chose among them. B3LYP-D4 binds each of a metal's ligands about 10 kJ/mol more weakly than ωB97M-V. That, and its liking for H₃O⁺, were then allowed for in choosing those forms, the paths and the side wells. All structures are closed shells, so no path by way of radicals, or of the solid's own electrons and holes, was searched.", "structures_and_vibrations": "B3LYP-D4 in PySCF, in a C-PCM continuum of water with SMD's radii (but at least 2 Å for metals), then converged the lowest candidates, followed each saddle downhill to both its ends by relaxations in short steps, and gave the vibrations, by differences of its forces. Its basis is def2-SVP on H to F, and def2-TZVP on heavier atoms without the main groups' f functions, with diffuse functions on N, chalcogens and halogens. Every structure, vibration and energy here is from DFT or beyond. ", "energies": "Final energies are single points by PySCF, in the def2-TZVPD basis with density fitting, in SMD's continuum of water at 25 °C, with SMD18's radii for Br and I and at least 2 Å for each metal. Elements past Kr have def2's scalar-relativistic core potentials, and there is no other relativity, no spin–orbit coupling and no counterpoise correction. The second continuum is C-PCM, with 1.2 times the van der Waals radii (1.32 Å for H, and at least 2.4 Å for metals) and no surface tensions. The values in a vacuum are on the same structures. There most ions with two or more negative charges don't bind their last electrons, which only the basis holds in. CCSD(T) is a composite estimate of its basis limit in a vacuum, with ωB97M-V's solvation energy added: Hartree–Fock in quadruple zeta, MP2's correlation extrapolated from triple and quadruple zeta (both by PySCF), and Psi4's DLPNO-CCSD(T) less its local MP2 in triple zeta, with its normal cut-offs, but for a tight one on pairs and looser ones on triples. The bases are jun-cc-pV(n+d)Z for H, B to F and Al to Cl, cc-pwCVnZ for the d block, and aug-cc-pwCVnZ less its highest diffuse shell for the heavier p block, with core potentials from Cu on. The d block's outer cores and the heavier p block's d shells are correlated, and other cores are frozen. On 14 small reactions of ours, the local approximation was 0.014 eV (0.6% of their mean size) from canonical CCSD(T) on average, and at most 0.04 eV (3%), and bound every complex a little too weakly.", "charges_and_bond_orders": "Charges, Wiberg's bond orders (both in intrinsic atomic orbitals) and frontier levels are ωB97M-V's in SMD. Atoms are numbered by their lines in that point's own structure, and angles are in degrees.", "free_energies": "A free energy adds to each method's energy the zero-point and thermal terms of a rigid rotor and harmonic oscillator, with Grimme's free-rotor entropy for soft modes, at 1 mol/L. Each state is the lowest arrangement that was found for it, with no symmetry number or entropy of conformers, so values are for one bond. Changes of conformer and of hydrogen bonds, the moves of protons away from an intermediate's centre or within the reactants' and products' complexes, and a metal's uptake of water are all taken to be fast.", "barriers_and_rates": "The barrier is the largest rise in free energy along the path, from the separate reactants, their complex, or any intermediate that is reached before that rise's top. B3LYP-D4, with estimated thermal terms, judges which minima off the path are so reached. But where such a minimum seemed deep enough to raise the barrier, and its way in lay within about 30 kJ/mol of that top, ωB97M-V at 25 °C settles it for all methods. Every method's barrier is along the path that is lowest by ωB97M-V, which needn't be its own lowest. Rates are Eyring's, with no tunnelling or recrossing. The continuum is that of pure water at 25 °C at every temperature, which is a rough stand-in for a hot or concentrated bath, and its own entropy is counted in the energy. Bringing molecules together costs a gas's entropy here, so a barrier from the separate reactants probably grows too fast with temperature, by roughly 15 kJ/mol in 100 K, and these rates give no reliable activation energy."}, "known_errors": "These calculations missed their check against measurements, in every method. On 31 measured rates of molecules in water, ωB97M-V's barriers are 13 kJ/mol (17%) off on average, which is over a hundredfold in rate. It orders 49 of 53 clearly different pairs of molecules' rates rightly, but its differences are about as far off as the measured ones are large. Against 19 etch rates of Si, Ge and their compounds, each taken as one site's barrier, it's 27 kJ/mol (30%) off, and orders only 16 of 21 clear pairs rightly, so it doesn't predict selectivities. Its 22 activation energies are 30 kJ/mol (51%) too low on average. No molecule tested an oxidation, fluoride's attack on Si, or any bond of Si or Ge but Si–O, and nothing tested HfO₂, ZrO₂, a low-k film or any III–V compound but AlN. For metals, ωB97M-V's barriers are 15 kJ/mol (29%) too low on average for eight exchanges on dissolved Al and Ga. Against nine etch rates of metals' oxides they are 44 (54%) too low, and order only 8 of 14 clear pairs rightly. In our own tests, three new searches in place of the one, with an earlier and less thorough way of following them up, moved 102 barriers by 4 kJ/mol (6%) on average, 13 of them by over 10, and by at most 26. Converging and vibrating the structures again in a triple-zeta basis on every atom moved 21 smaller cases' barriers by 1.2 kJ/mol (1.4%) on average, and by at most 4. The forces leave out the grid's response. Adding it, on a finer grid, moved 34 structures' free energies by 0.3 kJ/mol on average (0.4% of a typical barrier), and by at most 3.", "separate_reactants": {"about": "The zero of every level is the cluster alone at 1 mol/L, and the etchant together with its waters at 1 mol/L, each in the continuum. Its metal has taken up no more water there, so the other levels include any that it then binds.", "cluster": {"centre": "Ti6", "centre's_charge": 1.63, "centre's_neighbours": [{"atoms": "Ti6–N5", "group": "NH(Ti), which leaves", "length_ang": 1.831, "bond_order": 1.19, "charge": -0.93, "hydrogen_bonds_accepted": 0}, {"atoms": "Ti6–F7", "group": "F", "length_ang": 1.799, "bond_order": 0.78, "charge": -0.51, "hydrogen_bonds_accepted": 0, "angle_from_the_leaving_atom": 109}, {"atoms": "Ti6–F8", "group": "F", "length_ang": 1.783, "bond_order": 0.84, "charge": -0.48, "hydrogen_bonds_accepted": 0, "angle_from_the_leaving_atom": 107}, {"atoms": "Ti6–F9", "group": "F", "length_ang": 1.797, "bond_order": 0.79, "charge": -0.51, "hydrogen_bonds_accepted": 0, "angle_from_the_leaving_atom": 110}], "highest_filled_eV": -10.385, "lowest_empty_eV": 0.105}, "etchant_with_its_waters": {"molecules": "H₃PO₄ + 3 H₂O", "highest_filled_eV": -11.023, "imaginary_modes_counted_as_real_per_cm": ["14i"]}}, "mechanism": "binding first: the metal takes a new group, beside its waters or in place of one, and the bond breaks afterwards", "lowest_path_found": [{"point": "the reactants' complex", "molecules": "Ti₂H₁₁NO₆F₃⁺ + H₂PO₄⁻", "free_energy_at_25_C_kJ_per_mol": {"ωB97M-V": -77.7, "PBE0-D3(BJ)": -66.4, "r²SCAN-D4": -78.5, "LC-ωPBE-D3(BJ)": -84.1, "ωB97M-V in C-PCM": -68.2}, "energy_without_thermal_terms_by_ωB97M-V_kJ_per_mol": -186.6, "centre": "Ti6", "centre's_charge": 1.65, "centre's_neighbours": [{"atoms": "Ti6–N5", "group": "NH₂(Ti), which leaves", "length_ang": 2.117, "bond_order": 0.52, "charge": -0.95, "hydrogen_bonds_accepted": 0}, {"atoms": "Ti6–O4", "group": "OH₂", "length_ang": 2.183, "bond_order": 0.29, "charge": -0.71, "hydrogen_bonds_accepted": 1, "angle_from_the_leaving_atom": 87}, {"atoms": "Ti6–F7", "group": "F", "length_ang": 1.826, "bond_order": 0.77, "charge": -0.51, "hydrogen_bonds_accepted": 0, "angle_from_the_leaving_atom": 164}, {"atoms": "Ti6–F8", "group": "F", "length_ang": 1.797, "bond_order": 0.84, "charge": -0.47, "hydrogen_bonds_accepted": 0, "angle_from_the_leaving_atom": 91}, {"atoms": "Ti6–F9", "group": "F", "length_ang": 1.805, "bond_order": 0.81, "charge": -0.49, "hydrogen_bonds_accepted": 0, "angle_from_the_leaving_atom": 92}, {"atoms": "Ti6–O15", "group": "OH₂", "length_ang": 2.059, "bond_order": 0.42, "charge": -0.71, "hydrogen_bonds_accepted": 0, "angle_from_the_leaving_atom": 81}]}, {"point": "saddle 1", "what": "Between the two ends of its descents, Ti6–O13 forms.", "unstable_mode_per_cm": "92i", "that_mode_mostly_changes": ["Ti6–O13"], "free_energy_at_25_C_kJ_per_mol": {"ωB97M-V": -58.3, "PBE0-D3(BJ)": -45.0, "r²SCAN-D4": -64.6, "LC-ωPBE-D3(BJ)": -57.3, "ωB97M-V in C-PCM": -64.2}, "energy_without_thermal_terms_by_ωB97M-V_kJ_per_mol": -158.6, "centre": "Ti6", "centre's_charge": 1.61, "centre's_neighbours": [{"atoms": "Ti6–N5", "group": "NH₂(Ti), which leaves", "length_ang": 2.113, "bond_order": 0.53, "charge": -0.91, "hydrogen_bonds_accepted": 0}, {"atoms": "Ti6–F7", "group": "F", "length_ang": 1.893, "bond_order": 0.58, "charge": -0.56, "hydrogen_bonds_accepted": 1, "angle_from_the_leaving_atom": 84}, {"atoms": "Ti6–F8", "group": "F", "length_ang": 1.882, "bond_order": 0.61, "charge": -0.55, "hydrogen_bonds_accepted": 1, "angle_from_the_leaving_atom": 83}, {"atoms": "Ti6–F9", "group": "F", "length_ang": 1.792, "bond_order": 0.85, "charge": -0.47, "hydrogen_bonds_accepted": 0, "angle_from_the_leaving_atom": 111}, {"atoms": "Ti6–O13", "group": "O(P)", "length_ang": 2.819, "bond_order": 0.08, "charge": -1.01, "hydrogen_bonds_accepted": 1, "angle_from_the_leaving_atom": 78}, {"atoms": "Ti6–O15", "group": "OH", "length_ang": 1.808, "bond_order": 1.07, "charge": -0.74, "hydrogen_bonds_accepted": 0, "angle_from_the_leaving_atom": 142}]}, {"point": "intermediate 1", "what": "an intermediate with the bond whole, and a new group other than water on the metal", "molecules": "Ti₂H₁₁PNO₉F₃ + H₂O", "free_energy_at_25_C_kJ_per_mol": {"ωB97M-V": -111.6, "PBE0-D3(BJ)": -93.1, "r²SCAN-D4": -106.5, "LC-ωPBE-D3(BJ)": -113.9, "ωB97M-V in C-PCM": -117.5}, "energy_without_thermal_terms_by_ωB97M-V_kJ_per_mol": -211.3, "centre": "Ti6", "centre's_charge": 1.61, "centre's_neighbours": [{"atoms": "Ti6–N5", "group": "NH₂(Ti), which leaves", "length_ang": 2.057, "bond_order": 0.62, "charge": -0.9, "hydrogen_bonds_accepted": 0}, {"atoms": "Ti6–F7", "group": "F", "length_ang": 1.824, "bond_order": 0.77, "charge": -0.51, "hydrogen_bonds_accepted": 0, "angle_from_the_leaving_atom": 94}, {"atoms": "Ti6–F8", "group": "F", "length_ang": 1.875, "bond_order": 0.63, "charge": -0.55, "hydrogen_bonds_accepted": 1, "angle_from_the_leaving_atom": 89}, {"atoms": "Ti6–F9", "group": "F", "length_ang": 1.822, "bond_order": 0.78, "charge": -0.51, "hydrogen_bonds_accepted": 0, "angle_from_the_leaving_atom": 95}, {"atoms": "Ti6–O13", "group": "O(P)", "length_ang": 1.972, "bond_order": 0.54, "charge": -0.94, "hydrogen_bonds_accepted": 0, "angle_from_the_leaving_atom": 89}, {"atoms": "Ti6–O15", "group": "OH₂", "length_ang": 2.148, "bond_order": 0.32, "charge": -0.71, "hydrogen_bonds_accepted": 0, "angle_from_the_leaving_atom": 176}]}, {"point": "held point 1", "what": "No lower saddle was found for this part, in which Ti6–N5 breaks. In its place this is the structure relaxed with N5–Ti6 held apart, from which DFT falls to the bonded side when it's let go.", "force_left_on_that_bond_eV_per_ang": 0.06, "free_energy_at_25_C_kJ_per_mol": {"ωB97M-V": -76.2, "PBE0-D3(BJ)": -55.3, "r²SCAN-D4": -75.5, "LC-ωPBE-D3(BJ)": -68.6, "ωB97M-V in C-PCM": -85.7}, "energy_without_thermal_terms_by_ωB97M-V_kJ_per_mol": -157.5, "centre": "Ti6", "centre's_charge": 1.63, "centre's_neighbours": [{"atoms": "Ti6–N5", "group": "NH₂(Ti), which leaves", "length_ang": 3.688, "bond_order": 0, "charge": -0.84, "hydrogen_bonds_accepted": 0}, {"atoms": "Ti6–F7", "group": "F", "length_ang": 1.821, "bond_order": 0.76, "charge": -0.52, "hydrogen_bonds_accepted": 0, "angle_from_the_leaving_atom": 79}, {"atoms": "Ti6–F8", "group": "F", "length_ang": 1.872, "bond_order": 0.62, "charge": -0.55, "hydrogen_bonds_accepted": 1, "angle_from_the_leaving_atom": 65}, {"atoms": "Ti6–F9", "group": "F", "length_ang": 1.857, "bond_order": 0.65, "charge": -0.54, "hydrogen_bonds_accepted": 1, "angle_from_the_leaving_atom": 77}, {"atoms": "Ti6–O13", "group": "O(P)", "length_ang": 1.965, "bond_order": 0.56, "charge": -0.94, "hydrogen_bonds_accepted": 0, "angle_from_the_leaving_atom": 80}, {"atoms": "Ti6–O15", "group": "OH", "length_ang": 1.782, "bond_order": 1.12, "charge": -0.71, "hydrogen_bonds_accepted": 0, "angle_from_the_leaving_atom": 174}]}, {"point": "the products' complex", "molecules": "TiH₅PO₆F₃⁻ + TiH₈NO₄⁺", "free_energy_at_25_C_kJ_per_mol": {"ωB97M-V": -164.3, "PBE0-D3(BJ)": -154.9, "r²SCAN-D4": -169.0, "LC-ωPBE-D3(BJ)": -172.6, "ωB97M-V in C-PCM": -167.1}, "energy_without_thermal_terms_by_ωB97M-V_kJ_per_mol": -267.5, "centre": "Ti6", "centre's_charge": 1.62, "centre's_neighbours": [{"atoms": "Ti6–N5", "group": "NH₃(Ti), which leaves", "length_ang": 4.466, "bond_order": 0, "charge": -0.78, "hydrogen_bonds_accepted": 0}, {"atoms": "Ti6–O4", "group": "OH₂", "length_ang": 2.168, "bond_order": 0.3, "charge": -0.71, "hydrogen_bonds_accepted": 1}, {"atoms": "Ti6–F7", "group": "F", "length_ang": 1.81, "bond_order": 0.8, "charge": -0.49, "hydrogen_bonds_accepted": 0}, {"atoms": "Ti6–F8", "group": "F", "length_ang": 1.816, "bond_order": 0.79, "charge": -0.5, "hydrogen_bonds_accepted": 0}, {"atoms": "Ti6–F9", "group": "F", "length_ang": 1.837, "bond_order": 0.72, "charge": -0.53, "hydrogen_bonds_accepted": 0}, {"atoms": "Ti6–O10", "group": "O(P)", "length_ang": 1.891, "bond_order": 0.72, "charge": -0.91, "hydrogen_bonds_accepted": 0}, {"atoms": "Ti6–O15", "group": "OH₂", "length_ang": 2.091, "bond_order": 0.38, "charge": -0.72, "hydrogen_bonds_accepted": 0}]}], "barrier": {"at_25_C_kJ_per_mol": {"ωB97M-V": 35.4, "PBE0-D3(BJ)": 37.7, "r²SCAN-D4": 30.9, "LC-ωPBE-D3(BJ)": 45.3, "ωB97M-V in C-PCM": 31.9}, "range_over_the_methods_kJ_per_mol": 14.4, "that_range_as_percent_of_ωB97M-V's_barrier": 41, "by_ωB97M-V_it_runs": "from intermediate 1 to held point 1", "its_parts_by_ωB97M-V_kJ_per_mol": {"energy_in_a_vacuum": 5.4, "the_continuum": 48.4, "zero_point_energy": -13.1, "thermal_enthalpy": 4.2, "minus_T_times_entropy": -9.5}, "the_same_rise_by_the_structures'_B3LYP-D4_kJ_per_mol": 42.7}, "rates": [{"celsius": 25, "barrier_by_ωB97M-V_kJ_per_mol": 35.4, "log10_of_the_rate_per_second_with_1_mol_per_L_of_etchant": {"ωB97M-V": 6.6, "PBE0-D3(BJ)": 6.2, "r²SCAN-D4": 7.4, "LC-ωPBE-D3(BJ)": 4.8, "ωB97M-V in C-PCM": 7.2}}, {"celsius": 80, "barrier_by_ωB97M-V_kJ_per_mol": 33.9, "log10_of_the_rate_per_second_with_1_mol_per_L_of_etchant": {"ωB97M-V": 7.8, "PBE0-D3(BJ)": 7.5, "r²SCAN-D4": 8.5, "LC-ωPBE-D3(BJ)": 6.4, "ωB97M-V in C-PCM": 8.4}}, {"celsius": 160, "barrier_by_ωB97M-V_kJ_per_mol": 31.8, "log10_of_the_rate_per_second_with_1_mol_per_L_of_etchant": {"ωB97M-V": 9.1, "PBE0-D3(BJ)": 8.8, "r²SCAN-D4": 9.7, "LC-ωPBE-D3(BJ)": 7.9, "ωB97M-V in C-PCM": 9.5}}], "net_reaction": {"about": "That bond's reaction with the neutral reagent, between separate molecules in the continuum with no explicit water, each at 1 mol/L but for water, which is pure. The form of [NH2][Ti]([OH])([OH])[OH] that is used has NH₃(Ti) and O(Ti) in place of the named form's NH₂(Ti) and OH(Ti), since none was found that is clearly lower by ωB97M-V. Against eight measured equilibria, ωB97M-V's net reactions are 28 kJ/mol (109%) too favourable for the four in which HF replaces a borate's OH, and 6 (47%) off on average for the rest.", "smiles": "O=P(O)(O)O + [OH][Ti]([OH])([OH])[NH][Ti]([F])([F])[F] >> O=P(O)(O)[O][Ti]([F])([F])[F] + [NH2][Ti]([OH])([OH])[OH]", "free_energy_at_25_C_kJ_per_mol": {"ωB97M-V": -72.9, "PBE0-D3(BJ)": -71.9, "r²SCAN-D4": -74.3, "LC-ωPBE-D3(BJ)": -84.4, "CCSD(T)": -92.8, "ωB97M-V in C-PCM": -61.2}, "energy_without_thermal_terms_by_ωB97M-V_kJ_per_mol": -84.8}, "other_saddles_or_held_points": {"about": "These are the structures' own B3LYP-D4 energies, with no thermal terms, above the reactants' complex. None is on the paths above.", "list": [{"between": ["the reactants' complex", "an intermediate with the bond whole, and a new group other than water on the metal"], "is_a_saddle": true, "energy_kJ_per_mol": 49.4, "changing_bonds_ang": ["Ti–O 3.00"]}, {"between": ["intermediate 1", "an intermediate with the bond whole, and a new group other than water on the metal"], "is_a_saddle": true, "energy_kJ_per_mol": 53.9, "changing_bonds_ang": ["O–H 1.63", "O–H 1.12", "O–H 1.31"]}]}, "starts_in_the_search": 10804, "doubts": ["Some of these results are doubtful; see the notes after them."], "series": ["MF₃–NHM(OH)₃, in which what changes is the element M", "TiF₃–NHTi(OH)₃ with each etchant"], "structures_ang": {"the separate cluster": ["O 1.123 1.257 -0.758", "Ti 0.406 -0.355 -1.121", "O -0.758 -0.428 -2.504", "O 1.654 -1.646 -1.383", "N -0.569 -0.708 0.527", "Ti -0.622 0.448 1.946", "F 1.032 0.622 2.633", "F -1.730 -0.245 3.158", "F -1.200 2.061 1.407", "H 0.754 2.136 -0.943", "H -1.556 0.119 -2.603", "H 2.529 -1.652 -0.960", "H -1.063 -1.608 0.599"], "the reactants' complex": ["O -1.175 3.245 -1.125", "Ti -0.525 1.843 -0.594", "O 1.372 1.832 -1.600", "O 1.419 -0.832 -0.794", "N -0.973 0.368 -2.035", "Ti -0.277 -1.628 -1.914", "F 0.254 -3.266 -1.307", "F -1.671 -2.222 -2.880", "F 0.847 -1.399 -3.307", "O 1.355 -0.226 1.756", "P 0.329 -0.919 2.639", "O -0.849 0.108 2.941", "O -0.193 -2.222 2.109", "O 0.923 -1.207 4.090", "O -1.337 -1.541 -0.150", "O 0.744 2.185 1.027", "O -1.763 0.999 0.605", "H 1.375 2.037 -2.550", "H 1.761 0.935 -1.506", "H 1.374 -0.661 0.201", "H -0.683 0.699 -2.962", "H -1.239 0.500 2.100", "H -0.914 -1.933 0.679", "H 2.248 -1.312 -0.951", "H 1.339 -0.439 4.519", "H -1.672 -0.646 0.131", "H 1.528 2.738 0.880", "H 1.066 1.300 1.401", "H -2.666 1.345 0.677", "H -1.997 0.319 -2.077"], "saddle 1": ["O -2.965 2.068 -0.035", "Ti -1.443 0.798 0.828", "O -0.963 0.712 -1.213", "O -2.780 -0.800 0.142", "N -0.162 -0.818 1.245", "Ti 0.768 -2.271 0.027", "F 2.324 -1.785 0.989", "F -0.966 -2.486 -0.672", "F 0.719 -3.881 0.814", "O 3.680 0.238 0.020", "P 2.593 1.078 -0.787", "O 2.126 2.277 -0.016", "O 1.516 0.123 -1.261", "O 3.434 1.654 -2.017", "O 1.599 -2.479 -1.565", "O -0.178 1.987 1.098", "O -2.377 0.857 2.377", "H -2.730 2.568 -0.834", "H 1.837 -1.605 -1.944", "H -2.259 -1.556 -0.224", "H 0.579 -0.437 1.840", "H 3.284 -0.557 0.459", "H -3.408 2.692 0.565", "H -1.463 0.138 -1.814", "H 0.025 0.508 -1.337", "H -3.370 -1.173 0.816", "H 3.807 0.972 -2.603", "H 0.731 2.146 0.668", "H -3.239 0.452 2.568", "H -0.719 -1.421 1.865"], "intermediate 1": ["O 1.824 -1.803 0.692", "Ti 2.550 -0.173 0.064", "O 4.129 -0.170 0.494", "O 2.543 -0.811 -1.952", "N 1.506 0.937 1.550", "Ti -0.478 1.268 1.123", "F -0.720 2.399 2.534", "F 0.026 2.690 0.011", "F -1.073 -0.155 2.092", "O -2.278 -1.147 -1.537", "P -0.743 -1.165 -1.222", "O 0.021 -1.325 -2.499", "O -0.311 0.106 -0.461", "O -0.540 -2.375 -0.224", "O -2.506 1.665 0.535", "O -3.925 -0.625 0.462", "O 2.337 1.726 -0.965", "H 0.369 -2.301 0.221", "H 3.106 -1.580 -2.138", "H 1.618 -1.041 -2.283", "H 1.572 0.410 2.427", "H -2.903 -1.010 -0.764", "H 1.513 2.234 -0.795", "H 2.382 -2.465 1.127", "H -3.109 0.874 0.530", "H -2.630 2.110 -0.319", "H -3.833 -1.179 1.255", "H -4.871 -0.628 0.243", "H 2.453 1.696 -1.928", "H 1.970 1.835 1.727"], "held point 1": ["O -2.930 -1.507 -2.075", "Ti -1.479 -0.499 -1.512", "O -0.360 -0.570 -2.950", "O -0.471 1.376 -0.962", "N -0.491 -1.672 -0.426", "Ti 2.800 -0.200 0.354", "F 3.263 -1.476 -0.860", "F 2.279 -1.593 1.491", "F 2.192 0.842 -1.058", "O 0.699 1.727 3.696", "P 0.410 0.875 2.390", "O -0.836 1.428 1.784", "O 1.653 0.913 1.496", "O 0.221 -0.626 2.862", "O 4.385 0.420 0.881", "O -2.784 1.170 -2.414", "O -2.551 0.063 0.286", "H -3.039 -2.415 -1.752", "H 0.530 -0.185 -2.998", "H 0.499 1.275 -1.075", "H 0.362 -2.149 -0.716", "H 1.499 1.472 4.189", "H -2.007 0.489 1.001", "H -0.583 1.608 -0.011", "H 0.923 -1.218 2.495", "H 5.243 0.135 0.521", "H -3.349 0.886 -3.151", "H -2.294 1.942 -2.739", "H -3.081 -0.636 0.700", "H -0.702 -1.876 0.551"], "the products' complex": ["O -1.189 0.398 2.041", "Ti 0.641 0.838 2.136", "O 1.185 -1.118 2.652", "O -0.039 0.899 -1.958", "N 0.298 2.432 0.708", "Ti -1.772 -0.400 -2.057", "F -3.249 -1.447 -2.049", "F -1.152 -1.005 -3.653", "F -2.555 1.093 -2.786", "O -0.678 -1.530 -1.007", "P 0.807 -1.988 -0.770", "O 1.113 -3.061 -1.924", "O 0.945 -2.631 0.581", "O 1.730 -0.820 -1.070", "O -2.360 0.481 -0.255", "O 2.369 0.654 0.955", "O 0.948 1.669 3.509", "H -1.807 0.678 2.735", "H 1.097 -1.763 1.867", "H 0.778 0.372 -1.714", "H -0.511 3.006 0.961", "H 0.110 2.038 -0.224", "H 1.100 3.060 0.615", "H 0.628 -3.898 -1.830", "H 0.694 -1.505 3.395", "H -2.764 1.362 -0.296", "H 2.208 0.070 0.139", "H 3.151 0.295 1.405", "H 0.169 1.417 -2.751", "H -1.895 0.402 0.645"]}, "notes_on_the_results": {"doubts": ["The highest point of the climb is held point 1, and no saddle, so the barrier is only a rough one."]}, "run_times": ["search by a learned potential (OrbMol-v2) plus a model of solvation (30 atoms): 858 s on 32 vCPUs (AMD EPYC).", "convergence of saddles, with the descents to their ends, by B3LYP-D4 in C-PCM water, in PySCF, 8 runs (30 atoms): 735 to 11,097 s each on 16 vCPUs (AMD EPYC, Intel Xeon).", "relaxation of the lowest candidates by B3LYP-D4 in C-PCM water, in PySCF, 7 runs (30 atoms): 247 to 1,028 s each on 16 vCPUs (AMD EPYC, Intel Xeon).", "search by a learned potential (OrbMol-v2) plus a model of solvation, 9 runs (10 to 30 atoms): 38 to 2,022 s each on 16 vCPUs (AMD EPYC, Intel Xeon).", "vibrations by B3LYP-D4 in C-PCM water, in PySCF, 7 runs (30 atoms): 1,401 to 1,880 s each on 32 vCPUs (AMD EPYC, Intel Xeon).", "def2-TZVPD single points in PySCF, in four functionals in SMD water, and in ωB97M-V also in C-PCM and a vacuum, 12 runs (30 atoms): 1,361 to 2,542 s each on 8 vCPUs (AMD EPYC, Intel Xeon).", "relaxation of the lowest candidates by B3LYP-D4 in C-PCM water, in PySCF (13 atoms): 367 s on 8 vCPUs (AMD EPYC).", "vibrations by B3LYP-D4 in C-PCM water, in PySCF, 4 runs (11 to 17 atoms): 111 to 213 s each on 16 vCPUs (AMD EPYC).", "relaxation of the lowest candidates by B3LYP-D4 in C-PCM water, in PySCF, 5 runs (8 to 17 atoms): 43 to 1,019 s each on 4 vCPUs (AMD EPYC, Intel Xeon).", "def2-TZVPD single points in PySCF, in four functionals in SMD water, and in ωB97M-V also in C-PCM and a vacuum, 6 runs (8 to 17 atoms): 171 to 580 s each on 4 vCPUs (AMD EPYC, Intel Xeon).", "search by a learned potential (OrbMol-v2) plus a model of solvation, 2 runs (8 to 10 atoms): 161 to 238 s each on 4 vCPUs (AMD EPYC).", "vibrations by B3LYP-D4 in C-PCM water, in PySCF, 2 runs (8 to 10 atoms): 79 to 167 s each on 4 vCPUs (AMD EPYC, Intel Xeon)."]}